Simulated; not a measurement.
{"material": "amorphous Y₀.₉Nb₀.₁O₁.₆ on monolayer WSe₂", "family": "amorphous insulators on monolayer channels", "design": {"channel": "WSe2", "host": "Y", "guest": "Nb", "share": 0.1, "nitrogen": 0}, "what": "one cell of amorphous Y₀.₉Nb₀.₁O₁.₆", "formula": "Nb4Y34O61", "method": "Quenched from the melt with the learned potential PET-MAD, which also gave the vibrations, and relaxed with its cell in r²SCAN (our DFT code). The gap with vibrations is from one snapshot, so its difference from the gap at rest is noisy. A gap is at Γ. It passes over one filled level for every 20 anions, and up to as many empty ones that are spread over fewer than ten atoms. The optical permittivity is from r²SCAN in VASP.", "check_against_measurements": {"summary": "This method failed its check, against 20 barriers for holes by photoemission on MoS₂ and WS₂ of one or more layers. A change of insulator was 1.31 eV off (root mean square), where 0.5 was allowed and predicting no change gives 1.28. The values were 1.0 eV off, and the worst, one each of TiO₂ and ZnO, 2.5 eV. Three changes of channel on silica were 0.95 eV off, against 0.57. Six conduction edges by internal photoemission were from 0.4 eV too low to 1.4 eV too high. These figures are from before hydrogen was tethered to the anions in the melt. The channel's gap, which the barrier for electrons subtracts, is unchecked, as are the density, the permittivity and the bonds.", "properties": {}}, "caveats": ["By our own rule, a cell is partly crystallised if its cations' strongest Bragg peak is over half a perfect crystal's. Glassy ones have 0.15 to 0.4 of it, and some lie between.", "The hybrid's gaps of these glasses can miss those of real films by about 2 eV either way. Silica's is 9.9 eV against a measured 8.9 (Afanas'ev and Stesmans, 2000)."], "quench_ps": 13.8, "partly_crystallised": false, "density_g_cm3": 5.04, "optical_permittivity_zz": 4.0, "gap_ev": {"r2scan": 4.093, "hse06": 5.172, "dielectric_dependent_pbe0": 5.92, "dielectric_dependent_pbe0_with_vibrations": 5.315}, "cations": {"Nb": {"anions_around": 5.75, "median_bond_angstrom": 1.978}, "Y": {"anions_around": 6.294, "median_bond_angstrom": 2.289}}, "largest_force_left_ev_angstrom": 0.021, "structure_from_learned_potential": {"lattice_angstrom": [[11.31, 0.0, 0.0], [0.0, 11.31, 0.0], [0.0, 0.0, 11.31]], "sites_fractional": [["Y", 0.3605, 0.4346, 0.8507], ["Y", 0.1907, 0.5881, 0.4258], ["O", 0.7142, 0.1019, 0.9493], ["Nb", 0.8496, 0.1608, 0.0441], ["Y", 0.7165, 0.5791, 0.848], ["O", 0.8521, 0.6639, 0.475], ["Y", 0.9077, 0.6918, 0.2656], ["Y", 0.3565, 0.8114, 0.2717], ["O", 0.2275, 0.2711, 0.1564], ["O", 0.1719, 0.3726, 0.4487], ["Y", 0.1019, 0.5974, 0.7816], ["O", 0.539, 0.9267, 0.8384], ["O", 0.2283, 0.9882, 0.3205], ["Y", 0.6244, 0.2628, 0.6687], ["O", 0.1832, 0.5167, 0.237], ["O", 0.8215, 0.12, 0.7035], ["O", 0.1427, 0.0412, 0.0858], ["Y", 0.3316, 0.4347, 0.1435], ["O", 0.0221, 0.141, 0.3706], ["O", 0.6725, 0.524, 0.0332], ["Y", 0.1627, 0.3349, 0.6477], ["Y", 0.3565, 0.1162, 0.7652], ["Y", 0.8053, 0.4734, 0.4617], ["O", 0.6726, 0.7574, 0.7478], ["O", 0.6052, 0.8657, 0.4217], ["O", 0.7579, 0.7246, 0.9793], ["O", 0.1142, 0.6847, 0.6077], ["O", 0.2391, 0.7964, 0.1254], ["Y", 0.8916, 0.2962, 0.7515], ["O", 0.8635, 0.0465, 0.1559], ["Y", 0.3357, 0.0989, 0.1875], ["O", 0.8936, 0.9059, 0.864], ["Nb", 0.6219, 0.6857, 0.0996], ["O", 0.4556, 0.409, 0.0084], ["Nb", 0.4952, 0.7658, 0.8027], ["Y", 0.6025, 0.2383, 0.2718], ["Y", 0.4581, 0.555, 0.6019], ["Y", 0.7228, 0.9417, 0.2882], ["O", 0.0926, 0.7475, 0.9165], ["Y", 0.5054, 0.0202, 0.4839], ["O", 0.5844, 0.0774, 0.645], ["O", 0.8921, 0.8837, 0.3452], ["Y", 0.5463, 0.9881, 0.0306], ["Y", 0.1846, 0.0814, 0.4919], ["Y", 0.9824, 0.8017, 0.5139], ["Y", 0.0725, 0.3266, 0.2821], ["O", 0.0349, 0.1818, 0.6256], ["O", 0.0191, 0.4323, 0.7313], ["O", 0.7189, 0.6297, 0.2379], ["O", 0.9693, 0.8151, 0.1097], ["O", 0.739, 0.2747, 0.1077], ["O", 0.6323, 0.5759, 0.507], ["O", 0.5141, 0.3671, 0.5621], ["O", 0.5173, 0.7275, 0.9714], ["O", 0.3792, 0.5241, 0.4288], ["O", 0.5255, 0.1677, 0.1103], ["Y", 0.0489, 0.9602, 0.2335], ["Y", 0.1375, 0.2013, 0.981], ["O", 0.5144, 0.5768, 0.7918], ["O", 0.7003, 0.4021, 0.3165], ["Y", 0.3696, 0.3253, 0.444], ["O", 0.2404, 0.2767, 0.8311], ["O", 0.8065, 0.3103, 0.5665], ["O", 0.4806, 0.6557, 0.1973], ["O", 0.9355, 0.4655, 0.3171], ["Y", 0.8652, 0.1279, 0.5044], ["O", 0.6586, 0.8471, 0.1333], ["O", 0.2748, 0.502, 0.6833], ["O", 0.0752, 0.7285, 0.3446], ["O", 0.4641, 0.9546, 0.2099], ["O", 0.3049, 0.7468, 0.4429], ["O", 0.3663, 0.0389, 0.9802], ["O", 0.2245, 0.5207, 0.9664], ["O", 0.3274, 0.7977, 0.8113], ["O", 0.4333, 0.1577, 0.3639], ["O", 0.3445, 0.9895, 0.5881], ["O", 0.8322, 0.907, 0.5991], ["Y", 0.1314, 0.6395, 0.0924], ["Y", 0.5947, 0.2948, 0.9695], ["O", 0.4629, 0.3754, 0.2702], ["O", 0.9676, 0.2823, 0.1075], ["O", 0.4708, 0.7517, 0.6319], ["O", 0.9432, 0.5895, 0.0934], ["Y", 0.0061, 0.0235, 0.7432], ["O", 0.6987, 0.1081, 0.3878], ["Y", 0.8205, 0.449, 0.1539], ["Y", 0.6923, 0.7562, 0.5507], ["Y", 0.5548, 0.5351, 0.3317], ["Nb", 0.9174, 0.7657, 0.9507], ["O", 0.1733, 0.041, 0.83], ["O", 0.9553, 0.1699, 0.9039], ["O", 0.1006, 0.9386, 0.5893], ["O", 0.9087, 0.638, 0.8307], ["Y", 0.273, 0.8165, 0.6154], ["O", 0.7247, 0.3732, 0.8173], ["O", 0.2995, 0.2107, 0.5925], ["Y", 0.2272, 0.9023, 0.9611], ["Y", 0.7191, 0.9682, 0.7618], ["O", 0.4892, 0.2578, 0.8101]]}, "structure_after_r2scan": {"lattice_angstrom": [[11.275, 0.12, 0.162], [0.12, 11.246, -0.081], [0.162, -0.081, 11.36]], "sites_fractional": [["Y", 0.3671, 0.4303, 0.8513], ["Y", 0.1883, 0.586, 0.4289], ["O", 0.722, 0.0971, 0.9455], ["Nb", 0.8546, 0.1608, 0.0426], ["Y", 0.7152, 0.5825, 0.8556], ["O", 0.847, 0.6636, 0.4768], ["Y", 0.9059, 0.6857, 0.2748], ["Y", 0.3352, 0.8103, 0.2686], ["O", 0.2301, 0.2721, 0.1577], ["O", 0.1737, 0.3724, 0.4483], ["Y", 0.1023, 0.5988, 0.783], ["O", 0.5279, 0.9328, 0.826], ["O", 0.2387, 0.9864, 0.3231], ["Y", 0.6325, 0.2648, 0.6644], ["O", 0.1847, 0.5213, 0.2396], ["O", 0.8258, 0.1207, 0.7037], ["O", 0.1483, 0.0402, 0.0908], ["Y", 0.3342, 0.4366, 0.1429], ["O", 0.0274, 0.1446, 0.3768], ["O", 0.6737, 0.5376, 0.0417], ["Y", 0.17, 0.3348, 0.6492], ["Y", 0.3678, 0.113, 0.7649], ["Y", 0.8002, 0.4719, 0.4614], ["O", 0.672, 0.756, 0.7462], ["O", 0.6011, 0.8758, 0.414], ["O", 0.7526, 0.7395, 0.9847], ["O", 0.1115, 0.6833, 0.6116], ["O", 0.198, 0.7996, 0.144], ["Y", 0.8967, 0.2973, 0.7517], ["O", 0.8681, 0.0488, 0.1545], ["Y", 0.3405, 0.1033, 0.1833], ["O", 0.8965, 0.9058, 0.8606], ["Nb", 0.6193, 0.6954, 0.1061], ["O", 0.4611, 0.3983, 0.0081], ["Nb", 0.4948, 0.7636, 0.8003], ["Y", 0.6095, 0.2377, 0.2706], ["Y", 0.4596, 0.5497, 0.6027], ["Y", 0.7345, 0.9481, 0.2867], ["O", 0.0924, 0.7468, 0.9246], ["Y", 0.5042, 0.0272, 0.49], ["O", 0.5852, 0.0808, 0.648], ["O", 0.8977, 0.8916, 0.354], ["Y", 0.5442, 0.9763, 0.0171], ["Y", 0.1853, 0.0803, 0.4951], ["Y", 0.9769, 0.8006, 0.5202], ["Y", 0.0723, 0.3234, 0.2846], ["O", 0.0445, 0.1817, 0.633], ["O", 0.0231, 0.4335, 0.7346], ["O", 0.7114, 0.6485, 0.2443], ["O", 0.9509, 0.8145, 0.117], ["O", 0.7348, 0.2757, 0.1001], ["O", 0.6283, 0.5774, 0.5011], ["O", 0.5226, 0.3615, 0.5503], ["O", 0.5226, 0.7418, 0.9689], ["O", 0.379, 0.5216, 0.4331], ["O", 0.5371, 0.1416, 0.122], ["Y", 0.0584, 0.9445, 0.2321], ["Y", 0.1572, 0.1937, 0.9765], ["O", 0.515, 0.5769, 0.7924], ["O", 0.7015, 0.4065, 0.3117], ["Y", 0.3727, 0.3232, 0.439], ["O", 0.2448, 0.2767, 0.8234], ["O", 0.8137, 0.3116, 0.5674], ["O", 0.4713, 0.6551, 0.1927], ["O", 0.9339, 0.4696, 0.3163], ["Y", 0.8704, 0.1205, 0.5056], ["O", 0.6388, 0.8622, 0.1458], ["O", 0.2786, 0.5017, 0.6886], ["O", 0.0705, 0.7288, 0.3538], ["O", 0.3947, 0.9236, 0.1243], ["O", 0.3014, 0.7446, 0.4442], ["O", 0.3636, 0.0859, 0.9647], ["O", 0.2316, 0.5141, 0.9737], ["O", 0.326, 0.79, 0.8135], ["O", 0.4404, 0.1502, 0.3551], ["O", 0.3443, 0.9852, 0.5922], ["O", 0.8178, 0.9064, 0.5936], ["Y", 0.1244, 0.632, 0.091], ["Y", 0.5932, 0.273, 0.9641], ["O", 0.4659, 0.3736, 0.2665], ["O", 0.9618, 0.2839, 0.1141], ["O", 0.4722, 0.7485, 0.6287], ["O", 0.9399, 0.5865, 0.0961], ["Y", 0.016, 0.0259, 0.7536], ["O", 0.7064, 0.1136, 0.3904], ["Y", 0.822, 0.4455, 0.1519], ["Y", 0.6804, 0.7603, 0.5457], ["Y", 0.5507, 0.5382, 0.3285], ["Nb", 0.9161, 0.7704, 0.9553], ["O", 0.1814, 0.0298, 0.8366], ["O", 0.9658, 0.173, 0.9048], ["O", 0.0967, 0.938, 0.5903], ["O", 0.9074, 0.6378, 0.84], ["Y", 0.2713, 0.8147, 0.618], ["O", 0.7255, 0.374, 0.8215], ["O", 0.3083, 0.2083, 0.5835], ["Y", 0.2467, 0.9035, 0.9784], ["Y", 0.7221, 0.9688, 0.7594], ["O", 0.493, 0.2647, 0.8015]]}, "run_times": ["r²SCAN and HSE06 on the channel in our DFT code, 2 runs (3 to 12 atoms): 24 to 45 s each on 16 vCPUs (AMD EPYC, Intel Xeon).", "melt, quench and vibrations of the glass with PET-MAD, 6 runs (99 atoms): 1,892 to 1,961 s each on 4 vCPUs (AMD EPYC).", "r²SCAN relaxation of the glass in our DFT code, 6 runs (99 atoms): 139 to 394 s each on 16 vCPUs (AMD EPYC).", "levels of the glass in our DFT code, once with HSE06 and twice with dielectric-dependent PBE0, 6 runs (99 atoms): 186 to 513 s each on 16 vCPUs (AMD EPYC).", "melt and quench of the film with PET-MAD, 16 runs (126 atoms): 1,921 to 4,593 s each on 4 vCPUs (AMD EPYC).", "relaxation of the sheet on the film with PET-MAD and D3, 16 runs (162 atoms): 393 to 769 s each on 4 vCPUs (AMD EPYC, Intel Xeon).", "r²SCAN+rVV10 relaxation of the stack in our DFT code, 15 runs (162 atoms): 89 to 144 s each on 16 vCPUs (AMD EPYC, Intel Xeon).", "r²SCAN+rVV10 relaxation of the stack in our DFT code, with no result as it stopped with an error, 2 runs: 157 to 203 s each on 16 vCPUs (AMD EPYC)."]}